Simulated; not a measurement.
{"material": "amorphous Al₅₀Si₅₀ oxynitride with 50% N", "nominal_atomic_percent": {"Al": 20.83, "N": 29.17, "O": 29.17, "Si": 20.83}, "how_its_cells_were_made": "The learned potential PET-MAD-S 1.6 cooled 6 melts of about 96 atoms (starting temperature 3800 to 4400 K) at 84 to 97 K/ps, with its pressure corrected to DFT's, to 45% of their starting temperature, and then to 300 K in a few ps. VASP, in r²SCAN+rVV10 without spin, then relaxed each glass's atoms and volume at 0 K. Springs kept the hot anions from pairing. So fast a quench leaves more disorder than a real glass has, and the composition may really crystallise or unmix.", "cell": "Number 4 of 6. One cell's values scatter about the glass's.", "atoms_in_the_cell": {"Al": 20, "N": 28, "O": 28, "Si": 20}, "structure": {"method": "A learned potential's quench, last relaxed in r²SCAN+rVV10 by our DFT code.", "cubic_cell_side_angstrom": 10.162, "positions_angstrom": {"Al": [[5.81, 8.57, 9.08], [7.58, 0.45, 5.31], [2.21, 5.87, 5.55], [10.15, 1.73, 6.33], [3.61, 0.91, 8.83], [8.42, 9.09, 7.17], [6.58, 2.43, 0.99], [4.86, 6.12, 10.09], [9.08, 4.68, 6.7], [1.78, 7.62, 3.09], [5.2, 1.99, 6.04], [9.32, 7.71, 2.48], [2.91, 8.85, 6.16], [8.46, 4.66, 2.1], [2.57, 1.08, 4.28], [3.92, 6.21, 7.64], [6.48, 8.85, 2.23], [5.91, 7.92, 5.44], [4.43, 6.92, 3.13], [4.47, 4.43, 2.54]], "N": [[9.34, 0.16, 5.79], [3.33, 2.29, 10.08], [8.2, 0.24, 8.52], [8.37, 6.43, 1.66], [1.82, 9.62, 4.86], [6.5, 8.26, 0.53], [6.55, 2.41, 9.27], [2.69, 0.96, 2.41], [5.5, 6.23, 6.55], [10.1, 0.35, 0.43], [9.97, 7.91, 4.24], [3.38, 4.51, 6.07], [9.35, 2.93, 9.18], [10.11, 5.46, 8.26], [8.16, 6.2, 6.16], [6.11, 3.55, 5.75], [1.26, 8.02, 9.36], [1.82, 3.46, 8.08], [4.27, 1.52, 4.6], [5.27, 0.06, 2.25], [4.26, 7.56, 8.96], [5.11, 2.7, 2.12], [6.97, 1.6, 4.11], [2.87, 9.64, 0.23], [4.04, 4.94, 8.95], [4.62, 5.94, 1.63], [8.92, 3.05, 5.86], [2.71, 3.77, 2.35]], "O": [[7.48, 4.03, 0.69], [2.57, 7.11, 6.8], [8.89, 7.55, 9.48], [3.85, 2.03, 7.29], [1.68, 2.22, 5.62], [10.04, 3.92, 2.04], [9.87, 7.9, 7.08], [7.69, 4.18, 3.56], [7.97, 1.5, 1.5], [1.53, 4.41, 0.11], [6.49, 1.01, 6.75], [2.86, 6.77, 4.21], [1.22, 6.13, 2.28], [4.93, 5.3, 4.04], [0.51, 1.08, 7.93], [2.89, 9.65, 7.84], [7.62, 4.61, 7.94], [0.45, 5.67, 5.57], [6.98, 7.98, 7.8], [4.56, 8.86, 5.83], [0.72, 8.52, 1.87], [10.03, 0.53, 3.25], [8.28, 9.2, 2.33], [5.34, 0.14, 8.86], [3.34, 8.34, 2.49], [5.91, 7.8, 3.62], [6.63, 6.14, 9.36], [7.37, 8.89, 5.59]], "Si": [[2.66, 3.07, 6.68], [2.88, 8.5, 9.06], [3.64, 9.82, 1.86], [9.57, 1.14, 9.1], [9.1, 0.46, 1.89], [2.96, 3.78, 9.36], [0.49, 4.05, 8.96], [3.32, 2.34, 1.64], [7.75, 3.6, 9.25], [6.71, 1.0, 8.4], [5.41, 1.42, 3.35], [7.52, 3.16, 4.79], [5.07, 4.82, 5.58], [7.63, 7.05, 0.28], [7.0, 6.23, 7.5], [0.01, 7.1, 8.6], [1.11, 9.26, 0.45], [9.57, 6.96, 5.62], [0.15, 9.65, 4.56], [1.32, 4.58, 1.86]]}}, "density": {"method": "The volume that VASP's r²SCAN+rVV10 gave after the learned potential's quench.", "known_error": "It was 4% from the measured density (root mean square) in 45 oxide glasses and dense films.", "g_per_cm3": 3.07}, "thermal_conductivity": {"method": "Calculated by the harmonic theory of Allen and Feldman, in r²SCAN+rVV10 without spin, by our plane-wave PAW DFT code. That relaxed the cell's atoms again at its volume, to 0.003 eV/Å, and found its force constants by perturbation theory, at 500 eV and Γ. They were interpolated to 4×4×4 wavevectors, with the long-ranged forces of the Born charges. A mode's diffusivity sums its couplings to the others by the heat flux, and we gave that sum's delta function a Gaussian's standard deviation of 1.8 meV, which is four spacings of the lower half of the modes. The modes have Bose–Einstein statistics, and the structure is frozen at every temperature. Anharmonicity, the long free paths of sound waves, any electrons' heat and a film's interfaces are left out.", "known_error": "It usually reads low, and it failed its check on films. For about 55 bulk oxide glasses at room temperature, it gave a median 0.8 of the measured value, and 0.65 to 1.1 for eight in ten. About a quarter of those were measured as diffusivities, which we multiplied by our own heat capacities. For 19 oxide and nitride films the median was 0.8 too, but that range was 0.5 to 1.6, and it predicted the changes between one laboratory's films no better than assuming none. In–Zn and In–Ga–Zn oxides read 0.45 to 0.75, and no oxide of Hf or Zr could be checked. Other temperatures are nearly unchecked, and the cold values can be much lower still, as Si₃N₄'s was at 100 K.", "cautions": ["Some of these results are doubtful; see the notes after them."], "at_300_k_w_per_m_k": 1.42, "along_x_y_and_z_at_300_k_w_per_m_k": [1.4, 1.45, 1.4], "by_temperature_w_per_m_k": {"100 K": 0.523, "150 K": 0.846, "200 K": 1.09, "250 K": 1.28, "300 K": 1.42, "400 K": 1.6, "500 K": 1.71, "600 K": 1.78}, "notes_on_the_results": {"cautions": ["In this cell, halving or doubling the Gaussian changes the value at 100 K by 14%."]}}, "dielectric_response": {"method": "Perturbation theory in r²SCAN+rVV10 by our DFT code, on a shifted 2×2×2 mesh, with the ions' part from the harmonic modes at Γ. One soft mode can dominate that part in a cell.", "known_error": "These weren't themselves checked against measurements. In 356 oxide cells both constants were a median 2% above those of a method in VASP, whose static constant erred by about 25% against measured oxides. That one was 1.6 to 1.8 times too high for five of nine films with much La or Zr, and only 0.4 to 0.6 of the four highest measured constants, those of Nb₂O₅, SrTa₂O₆, LaLuO₃ and a bismuth borate.", "electronic_dielectric_constant": 3.43, "static_dielectric_constant": 8.3, "mean_born_charges_e": {"Al": 2.81, "N": -2.29, "O": -2.01, "Si": 3.21}}, "run_times": ["r²SCAN+rVV10 relaxation, perturbation theory with a field and Allen–Feldman sums in our DFT code (96 atoms): 340 s on 16 vCPUs (AMD EPYC)."]}